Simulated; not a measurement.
{"formula": "V2MnNi9", "space_group": "P4/mmm", "property": "Bader charges", "method": {"name": "r²SCAN, with Bader's analysis of the density", "program": "our DFT code", "known_error": "In our tests on over 100 crystals, our DFT code's and VASP's mean charges of an element differed by 0.01 e in the median, and by about 0.3 e at most, in perchlorates, where our DFT code's match a calculation with all the electrons."}, "notes": ["Sites are numbered by element in the order of the structure's list, and are given only where an element's atoms differ by 0.05 e or more.", "A Bader charge is not an oxidation state: in a salt it's usually smaller, and in an alloy it also counts how the atoms share the space.", "Our own script averages the atoms' charges, and gives any maximum of the density on a bond between two like atoms of a non-metal or metalloid to those atoms.", "Electrons between the atoms, as in an electride, count as an atom's unless the density has a maximum there.", "The remaining notes are on the crystal's structure and ground state.", "r²SCAN can give a metal moments that are too large, or that the real one lacks, and can choose the wrong order."], "caution": "The crystal's structure or ground state is in some doubt; see the notes after the results.", "values": {"mean_charges_e": {"V": 1.16, "Mn": 0.71, "Ni": -0.34}, "charges_of_unlike_sites_e": {"Ni1": -0.26, "Ni2": -0.36, "Ni3": -0.37, "Ni4": -0.33}, "mean_basin_volumes_Å3": {"V": 9.0, "Mn": 10.2, "Ni": 11.5}}, "structure": {"cell": {"a": 3.527, "c": 10.597}, "sites": [["V", "2g", 0, 0, 0.3293], ["Mn", "1a", 0, 0, 0], ["Ni", "1c", 0.5, 0.5, 0], ["Ni", "2e", 0, 0.5, 0.5], ["Ni", "2h", 0.5, 0.5, 0.3376], ["Ni", "4i", 0, 0.5, 0.1734]], "relaxed_in": "r²SCAN", "starting_structure": "a calculated one from the Alexandria database"}, "ground_state": {"method": "r²SCAN", "program": "our DFT code", "energy_above_hull_meV_per_atom": 21, "magnetic_order": "ferromagnetic", "kind_of_order_is_decided_in_this_method": false}, "notes_on_the_results": {"notes": ["The remaining notes are on the crystal's structure and ground state.", "The magnetic order is undecided, since the lowest states are too close to rank with confidence."]}, "run_times": {"this_property": ["Our DFT code, r²SCAN single point with Bader charges (12 atoms, 784 k-points, spin-polarised): 56 s on 16 vCPUs (AMD EPYC)."]}}